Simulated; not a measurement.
{"formula": "BaSb2Se4", "space_group": "P2_1/c", "property": "point defect", "of": {"defect": "Sb on Ba's site", "site": ["Ba", "4e", 0.3378, 0.7039, 0.8951]}, "method": {"name": "HSE06 supercell at one k-point, with the atoms held where r²SCAN+rVV10 left them after a search in PBEsol, and corrected for its size", "program": "VASP 6.6.1, with our DFT code for the band gap and the permittivities, and pydefect 0.10.1 for the correction"}, "notes": ["Charges from +3 to +1 were calculated, in a supercell of 112 atoms whose images lie 12.5 Å apart. There, at one mean-value k-point, away from Γ, VASP relaxed eleven defect structures with PBEsol, and then, with r²SCAN+rVV10, the best at each charge that the defect held. A relaxation stops, often at its first step in the second functional, once it is predicted to gain under 4 meV more in the first or 8 meV in the second, and that gain is counted. One that runs out of steps may have up to 50 meV left. The size correction (after Kumagai and Oba) uses a static permittivity of 17 to 50 by axis. Of two sites it is on the one that is lowest at a charge of +3, by 0.04 eV in PBEsol. Its other charges were started only there, and on another site its levels may differ.", "Only the nearest neighbours are listed, so longer bonds may be left out.", "The remaining notes are on the crystal's structure and ground state.", "The gap in r²SCAN+rVV10 is typically 20 to 30% too narrow, by our tests."], "caution": "Some of these results are doubtful; see the notes after them.", "structure": {"cell": {"a": 8.572, "b": 20.863, "c": 12.495, "beta": 132.21}, "sites": [["Ba", "4e", 0.1572, 0.1913, 0.1053], ["Ba", "4e", 0.3378, 0.7039, 0.8951], ["Sb", "4e", 0.0106, 0.5058, 0.3551], ["Sb", "4e", 0.1611, 0.6224, 0.1422], ["Sb", "4e", 0.3773, 0.1108, 0.882], ["Sb", "4e", 0.3956, 0.0347, 0.5936], ["Se", "4e", 0.0168, 0.0362, 0.6654], ["Se", "4e", 0.1906, 0.6454, 0.3595], ["Se", "4e", 0.2017, 0.2172, 0.8564], ["Se", "4e", 0.2321, 0.1553, 0.5717], ["Se", "4e", 0.2343, 0.5879, 0.6787], ["Se", "4e", 0.3174, 0.7301, 0.1461], ["Se", "4e", 0.3643, 0.0584, 0.0695], ["Se", "4e", 0.3978, 0.0758, 0.3967]], "relaxed_in": "r²SCAN+rVV10", "starting_structure": "a measured one from the Crystallography Open Database"}, "values": {"host_band_gap_eV": 1.64, "stable_charges": [1, 0], "further_charges_may_be_stable": true, "transition_levels": [{"charges": "+1/0", "above_valence_band_eV": 1.42, "below_conduction_band_eV": 0.22}]}, "ground_state": {"method": "r²SCAN+rVV10", "program": "our DFT code", "energy_above_hull_meV_per_atom": 0, "magnetic_order": "none"}, "notes_on_the_results": {"notes": ["VASP then ran HSE06 on two of the defect's structures and on the perfect cell, with the atoms held. Those are the states that were stable in r²SCAN or might become so, and the hybrid hasn't tested any other charge. The valence-band top is the perfect cell's highest level, moved by r²SCAN's step from its k-point to the true top, and the gap of 1.6 eV is HSE06's by our DFT code. These values leave out spin–orbit coupling, which narrows the ground state's gap by 0.07 eV.", "As the Fermi level rises through the gap, the defect's charge goes from +1 to 0. (+1/0) lies 1.42 eV above the valence-band top and 0.22 eV below the conduction-band bottom. No negative state was found to be stable in the gap (but no starting structure put a second electron into the first one's distortion).", "Counting from the valence-band top, the study from r²SCAN+rVV10's energies, in the same gap, has (+1/0) at 1.37 eV. That study's energy at a charge of 0 isn't plain r²SCAN's, whose self-interaction tends to spread a carrier. The trapped electron's energy is taken from its orbital, as calculated in the same structure without that carrier. Not all of that study's levels are settled.", "At a charge of +1, it has 6 Se at 2.69 to 3.53 Å, where Ba had 8 Se at 3.28 to 3.57 Å (of which 2 Se are now 3.54 to 3.90 Å away), and lies 0.5 Å off the site. At a charge of 0, with one unpaired electron and 40% of the atoms' spin on one Sb, it has 5 Se at 2.57 to 3.36 Å, where Ba had 8 Se at 3.28 to 3.57 Å (of which 3 Se are now 3.62 to 3.78 Å away), and lies 0.6 Å off the site.", "No run was made at a negative charge, since the search stops where PBEsol shows no level of the defect's own for more electrons, so such a state isn't ruled out."], "on_the_method": {"known_error": "This sort of defect wasn't checked systematically, but donors' levels deeper than 0.1 eV were 0.3 eV from measured ones on average, and anion vacancies' 0.5 eV."}}, "run_times": {"this_property": ["Our DFT code, r²SCAN single point, 2 runs (56 atoms): 21 s (8 k-points) and 43 s (24 k-points) on 16 vCPUs (AMD EPYC).", "Our DFT code, r²SCAN single point with band energies, 6 runs (56 atoms, 8 k-points): from 32 s (bands at 11 k-points) to 1.9 min (bands at 53 k-points) on 16 vCPUs (AMD EPYC), summing to 7.0 min.", "Our DFT code, r²SCAN single point with band energies (56 atoms, 16 k-points, bands at 4 k-points): 3.2 min on 4 vCPUs (Intel Xeon).", "Our DFT code, HSE06 single point with band energies (56 atoms, 4 k-points, bands at 3 k-points): 95 min on 32 vCPUs (Intel Xeon).", "Our DFT code, r²SCAN DFPT Γ-point phonons, permittivity and Born charges with their ground state (56 atoms, 12 k-points, further k-points of its own for the field's response): 17 min on 16 vCPUs (AMD EPYC).", "Our DFT code, r²SCAN DFPT Γ-point phonons with their ground state (56 atoms, 36 k-points): 32 s on one H100 GPU.", "pydefect, finite-size charge corrections, 20 runs: 2 to 7 s each on 4 vCPUs (AMD EPYC), summing to 74 s.", "Its runs, timed or not, include those on the perfect crystal, and the semilocal search for the defect's structures."]}}